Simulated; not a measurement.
{"formula": "Cu2CdGeTe2Se2", "space_group": "Fmm2", "property": "point defect", "of": {"defect": "Se on Te's site"}, "method": {"name": "HSE06 supercell at one k-point, with the atoms held where r²SCAN+rVV10 left them after a search in PBEsol, and corrected for its size", "program": "VASP 6.6.1, with our DFT code for the band gap and the permittivities, and pydefect 0.10.1 for the correction", "known_error": "This sort of defect wasn't checked systematically, but donors' levels deeper than 0.1 eV were 0.3 eV from measured ones on average, and anion vacancies' 0.5 eV; those tests had no host whose gap r²SCAN closes."}, "notes": ["An electron that might trap itself beside it wasn't sought. Only the nearest neighbours are listed, so longer bonds may be left out.", "The remaining notes are on the crystal's structure and ground state.", "r²SCAN+rVV10 puts Cu's and Ag's filled d levels too high, so such a compound's gap is typically 0.6 to 1.1 eV too narrow, and can close."], "caution": "Some of these results are doubtful; see the notes after them.", "values": {"host_band_gap_eV": 0.61, "stable_charges": [0], "transition_levels": []}, "structure": {"cell": {"a": 8.407, "b": 8.452, "c": 11.439}, "sites": [["Cu", "8b", 0.25, 0.25, 0], ["Cd", "4a", 0, 0, 0.2255], ["Ge", "4a", 0, 0, 0.732], ["Te", "8c", 0, 0.2381, 0.8752], ["Se", "8d", 0.2285, 0, 0.6016]], "relaxed_in": "r²SCAN+rVV10", "starting_structure": "a calculated one from the Open Quantum Materials Database"}, "ground_state": {"method": "r²SCAN+rVV10", "program": "our DFT code", "energy_above_hull_meV_per_atom": 30, "magnetic_order": "none"}, "notes_on_the_results": {"notes": ["Charges from +2 to −2 were calculated, in a supercell of 48 atoms whose images lie 11.0 Å apart. There, at one mean-value k-point, away from Γ, VASP relaxed 15 defect structures with PBEsol, and then, with r²SCAN+rVV10, the best at each charge that the defect held. A relaxation stops, often at its first step in the second functional, once it is predicted to gain under 4 meV more in the first or 8 meV in the second, and that gain is counted. One that runs out of steps may have up to 50 meV left. The size correction (after Kumagai and Oba) uses a static permittivity of 12.8 to 13.6 by axis, from our DFT code's perturbation theory with r²SCAN. That functional gives this crystal a direct gap of only 0.06 eV, so the permittivity is a rough one, from a coarse k-mesh that avoids the points of high symmetry.", "VASP then ran HSE06 on one of the defect's structures and on the perfect cell, with the atoms held. Those are the states that were stable in r²SCAN or might become so, and the hybrid hasn't tested any other charge. The valence-band top is the perfect cell's highest level, moved by r²SCAN's step from its k-point to the true top, and the gap of 0.6 eV is HSE06's by our DFT code. Spin–orbit coupling is left out, and may narrow that gap by up to a few tenths of an eV.", "The defect is neutral at every Fermi level, with no level found in the gap. No positive state was found to be stable in the gap. No negative state was found to be stable in the gap.", "Counting from the valence-band top, the study from r²SCAN+rVV10's energies, in the same gap, has no level in the gap.", "At a charge of 0, it has 2 Cu at 2.40 Å, 1 Ge at 2.43 Å and 1 Cd at 2.67 Å, where Te had 2 Cu at 2.54 Å, 1 Ge at 2.59 Å and 1 Cd at 2.80 Å.", "In r²SCAN+rVV10 the crystal's bands meet or nearly do, so its step to the valence-band top is rough."]}, "run_times": {"this_property": ["Our DFT code, r²SCAN single point, 2 runs (8 atoms): 12 s (4×4×4 k-mesh) and 37 s (432 k-points) on 4 vCPUs (AMD EPYC).", "Our DFT code, r²SCAN single point with band energies (8 atoms, 245 k-points, bands at 183 k-points): 16 s on 16 vCPUs (AMD EPYC).", "Our DFT code, r²SCAN single point with band energies, 3 runs (8 atoms): from 17 s (5×5×5 k-mesh, bands at 4 k-points) to 25 s (245 k-points, bands at 4 k-points) on 4 vCPUs (AMD EPYC), summing to 64 s.", "Our DFT code, HSE06 single point with band energies, 2 runs (8 atoms, 75 k-points): 90 s (bands at 4 k-points) and 1.7 min (bands at 3 k-points) on 16 vCPUs (AMD EPYC).", "Our DFT code, HSE06 single point (8 atoms, 75 k-points): 66 s on 16 vCPUs (AMD EPYC).", "Our DFT code, r²SCAN DFPT permittivity and Born charges with their ground state (8 atoms, 45 k-points): 14 min on 4 vCPUs (AMD EPYC).", "Our DFT code, r²SCAN DFPT Γ-point phonons with their ground state (8 atoms, 45 k-points): 14 min on 16 vCPUs (AMD EPYC).", "pydefect, finite-size charge corrections, 12 runs: 2 to 3 s each on 4 vCPUs, summing to 25 s.", "Its runs, timed or not, include those on the perfect crystal, and the semilocal search for the defect's structures."]}}